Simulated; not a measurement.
{"formula": "Ba6Mg5Zn", "space_group": "Cmmm", "property": "Bader charges", "method": {"name": "r²SCAN, with Bader's analysis of the density", "program": "our DFT code", "known_error": "In our tests on over 100 crystals, our DFT code's and VASP's mean charges of an element differed by 0.01 e in the median, and by about 0.3 e at most, in perchlorates, where our DFT code's match a calculation with all the electrons."}, "notes": ["A Bader charge is not an oxidation state: in a salt it's usually smaller, and in an alloy it also counts how the atoms share the space.", "Our own script averages the atoms' charges, and gives any maximum of the density on a bond between two like atoms of a non-metal or metalloid to those atoms.", "Electrons between the atoms, as in an electride, count as an atom's unless the density has a maximum there."], "values": {"mean_charges_e": {"Ba": 0.92, "Mg": -0.86, "Zn": -1.21}, "mean_basin_volumes_Å3": {"Ba": 35.9, "Mg": 45.6, "Zn": 43.1}}, "structure": {"cell": {"a": 6.093, "b": 18.324, "c": 8.71}, "sites": [["Ba", "4k", 0, 0, 0.2634], ["Ba", "8n", 0, 0.3399, 0.2564], ["Mg", "2b", 0.5, 0, 0], ["Mg", "4i", 0, 0.1696, 0], ["Mg", "4j", 0, 0.1762, 0.5], ["Zn", "2c", 0.5, 0, 0.5]], "relaxed_in": "r²SCAN", "starting_structure": "a calculated one from the Alexandria database"}, "ground_state": {"method": "r²SCAN", "program": "our DFT code", "energy_above_hull_meV_per_atom": 37, "magnetic_order": "none"}, "run_times": {"this_property": ["Our DFT code, r²SCAN single point with Bader charges (12 atoms, 192 k-points): 15 s on 16 vCPUs (AMD EPYC)."]}}